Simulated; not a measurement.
{"formula": "CePt", "space_group": "Cmcm", "property": "relaxed structure and ground state", "method": {"name": "B3LYP", "program": "dft", "in_general": "The crystal is relaxed with density functional theory in a plane-wave PAW code, using B3LYP, a hybrid functional that was fitted to molecules, with a fifth of exact exchange, with spin. DFT starts from a learned potential's guess (PET-MAD or PET-OMat) where that lies near the starting structure, and from the starting structure too where the guess goes far. A few collinear magnetic orders are tried wherever a moment survives, and the relaxation keeps the starting symmetry unless such an order lowers it. All this is at 0 K, for perfectly ordered crystals, without zero-point energy, spin–orbit coupling, a Hubbard U or long-range dispersion forces. Here r²SCAN relaxes each crystal first and searches its magnetic orders. B3LYP then relaxes it again on a coarser k-mesh, and its energy is corrected to the usual mesh by the change that r²SCAN shows between the two. In HSE06, where we tested it, that leaves an error of about 2 meV per atom in an insulator, and up to 20 in a metal. Where both functionals give a crystal no moments and a gap of over 0.15 eV, and r²SCAN shows that the coarser mesh displaces its structure, that is corrected in the same way.", "caveats": ["Elemental Ce has several states of the f electrons in B3LYP, and we haven't checked that the lowest is found. So a formation energy is less sure than usual."]}, "notes": ["Ce's 4f electrons are in the valence. Functionals often place such levels poorly, and we haven't tested B3LYP on them.", "B3LYP began from r²SCAN's result, and ran on a coarser k-mesh. Its energy is corrected to the usual mesh by the change that r²SCAN shows between the two, which in a metal leaves it uncertain by 5 to 20 meV per atom.", "Elemental Ce has several states of the f electrons in B3LYP, and we haven't checked that the lowest is found. So a formation energy is less sure than usual."], "structure": {"cell": {"a": 4.024, "b": 11.699, "c": 4.417}, "sites": [["Ce", "4c", 0, 0.1376, 0.25], ["Pt", "4c", 0, 0.4032, 0.25]], "relaxed_in": "B3LYP", "starting_structure": "a measured one from the Crystallography Open Database", "before_relaxation": {"space_group": "Cmcm", "cell": {"a": 3.884, "b": 10.845, "c": 4.516}, "sites": [["Ce", "4c", 0, 0.1362, 0.25], ["Pt", "4c", 0, 0.414, 0.25]]}}, "values": {"volume_Å3_per_atom": 25.99, "density_g_per_cm3": 10.71, "formation_energy_eV_per_atom": -1.526, "band_gap_eV": 0.0, "magnetic_order": "antiferromagnetic", "net_spin_moment_μB_per_formula_unit": 0.0, "largest_atomic_spin_moment_μB": 1.03}, "measured": ["Measured at an unlisted temperature: a = 3.884 Å, b = 10.845 Å and c = 4.516 Å (Blanco et al., Journal of Magnetism and Magnetic Materials 108, 51, 1992; COD 1539783). The relaxed volume is 9.3% larger. In the measured cell, the relaxed fractional coordinates put every atom within 0.12 Å of its measured place."], "notes_on_the_results": {"notes": ["Relaxed CePt: space group Cmcm, 4 atoms in the primitive cell, 25.99 Å³ per atom, 10.71 g/cm³", "Neighbours: Ce has 7 Pt (4 at 3.03, 1 at 3.11 and 2 at 3.40 Å) and 8 Ce (2 at 3.90, 4 at 3.98 and 2 at 4.02 Å). Pt has 7 Ce (4 at 3.03, 1 at 3.11 and 2 at 3.40 Å) and 2 Pt at 3.16 Å.", "Formation energy: −1.526 eV per atom, from double hcp Ce (space group P6_3/mmc, ferromagnetic in the lowest state that our search found in B3LYP; B3LYP puts this form 18 meV per atom lower than fcc Ce) and fcc Pt (space group Fm-3m, ferromagnetic in the lowest state that our search found in B3LYP, unlike the real metal).", "Magnetism: antiferromagnetic, with no net moment. Spins are parallel out to 3.90 Å, and opposed in all of the Ce–Ce pairs at 3.98 Å and in none at 4.02 Å. The spins form alternating (100) layers, 2.0 Å apart. The moments within atomic spheres, whose radii are about 0.4 of each atom's shortest bond and so grow with it, are Ce ±1.03 μB. r²SCAN searched the magnetic orders from ten collinear starts, and its best with opposed spins was then relaxed in B3LYP, as were parallel spins. In B3LYP it lies 39 meV per Ce below them, give or take 40 on these k-meshes, which is too little to rank them. In r²SCAN itself, the best order with opposed spins lies 2.5 meV per Ce above parallel spins.", "The d or f electrons can settle in several states. Started with a U on them, they end 25 meV per atom lower than from the usual start, before B3LYP moves any atom, and that state is given. The U itself isn't in the result.", "r²SCAN had relaxed the crystal to 24.11 Å³ per atom.", "Band gap (B3LYP): none, so it is a metal."]}, "run_times": {"this_calculation": ["r²SCAN single point, 11 runs: from 16 s (4 atoms, 320 k-points, light settings) to 4.7 min (8 atoms, 160 k-points, spin-polarised, light settings) on 4 vCPUs, summing to 16 min.", "r²SCAN single point, 6 runs (spin-polarised): from 20 s (8 atoms, 192 k-points, light settings) to 88 s (8 atoms, 432 k-points) on 16 vCPUs (AMD EPYC), summing to 4.4 min.", "r²SCAN relaxation, 3 runs (spin-polarised): from 2.2 min (8 atoms, 1,080 k-points, 6 steps) to 5.3 min (4 atoms, 2,160 k-points, 8 steps) on 16 vCPUs, summing to 10 min.", "B3LYP single point, 4 runs (spin-polarised): from 7.8 min (4 atoms, 288 k-points) to 33 min (8 atoms, 144 k-points) on 16 vCPUs, summing to 70 min.", "PBEsol+U single point, 4 runs (spin-polarised): from 5 s (4 atoms, 36 k-points) to 17 s (8 atoms, 18 k-points) on 4 vCPUs, summing to 38 s.", "PBEsol+U search for the lowest filling of the orbitals, 2 runs (spin-polarised, light settings): 9 s (4 atoms, 36 k-points) and 26 s (8 atoms, 18 k-points) on 4 vCPUs (Intel Xeon).", "B3LYP relaxation, 2 runs (spin-polarised): 10 min (4 atoms, 288 k-points, 6 steps) and 58 min (8 atoms, 144 k-points, 7 steps) on 16 vCPUs (AMD EPYC).", "Together these used 42 vCPU-hours."]}}